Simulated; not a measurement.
{"formula": "Ta6NbW2", "space_group": "C2/m", "property": "orbital make-up of the electronic states", "method": {"name": "r²SCAN, with Löwdin's projections of the states", "program": "our DFT code", "known_error": "In our tests on 61 crystals, our DFT code and VASP agreed within 0.05 eV on a centre and 1 point on a share nine times in ten, but another choice of orbitals often changes a share by 10 to 60% of itself, and typically moves a centre by 0.1 eV, or by 0.3 for an early metal's d and 0.7 for a metal's p."}, "notes": ["Our DFT code projects the states on free atoms' orbitals, made orthogonal by Löwdin's method, and our own script averages over energy, so counts and shares are approximate.", "A shell's centre is the mean energy of the middle 80% of its filled states, over all its element's atoms, and its marks are the means around their 10% and 90% points. Its count includes its share of the bonds, so a formally empty shell has one too.", "Energies are from the Fermi level, and states are counted down to −17 eV. A shell may have gaps between its marks, so its centre is a mean and needn't be a level. Weight in a distant band can pull a mark far out, and the centre too.", "Densities of states are of both spins, and are converged to about 5%, except beside narrow peaks and in dips. Those at the Fermi level are averaged over about 0.1 eV, so beside a steep edge they take in its tail.", "The rest of the states lies in shells that aren't named, such as most elements' outer s, or in no orbital, as between the atoms. Most metals' empty p shells aren't projected on, so their neighbours' counts and shares take in part of that weight.", "These states are calculated without spin–orbit coupling, which would split Ta 5d and W 5d."], "values": {"filled_shells": {"Ta 5d": {"electrons_per_atom": 4.0, "centre_eV": -1.91, "lower_mark_eV": -4.0, "upper_mark_eV": -0.4}, "Nb 4d": {"electrons_per_atom": 4.3, "centre_eV": -1.93, "lower_mark_eV": -4.0, "upper_mark_eV": -0.4}, "W 5d": {"electrons_per_atom": 5.0, "centre_eV": -2.0, "lower_mark_eV": -3.9, "upper_mark_eV": -0.6}}, "states_at_the_fermi_level_per_eV_per_atom": 0.97, "mean_states_per_eV_per_atom_in_ranges_from_the_fermi_level": {"−1.5 to 0 eV": 1.3, "−0.3 to 0 eV": 1.05, "0 to 0.3 eV": 0.9, "0 to 1.5 eV": 0.51}, "shares_at_the_fermi_level_percent": {"Ta 5d": 63, "W 5d": 12, "Nb 4d": 10, "the rest": 15}, "states_at_the_fermi_level_per_eV_per_atom_of_its_element": {"Ta 5d": 0.91, "Nb 4d": 0.84, "W 5d": 0.53}}, "structure": {"cell": {"a": 10.354, "b": 3.256, "c": 9.856, "beta": 108.31}, "sites": [["Ta", "4i", 0.0077, 0, 0.3321], ["Ta", "4i", 0.3292, 0, 0.1147], ["Ta", "4i", 0.3303, 0, 0.4365], ["Nb", "2a", 0, 0, 0], ["W", "4i", 0.3329, 0, 0.7791]], "relaxed_in": "r²SCAN", "starting_structure": "a calculated one from the Alexandria database"}, "ground_state": {"method": "r²SCAN", "program": "our DFT code", "energy_above_hull_meV_per_atom": 12, "magnetic_order": "none"}, "notes_on_the_results": {"notes": ["Within 1.5 eV of the Fermi level the density of states, per eV and atom and averaged over about 0.1 eV, is highest (1.46) at −0.75 eV. It stays above half of that from −2.12 to +0.33 eV, which reaches beyond those 1.5 eV. Within 1.5 eV of the Fermi level it is lowest (0.32) at +0.95 eV."]}, "run_times": {"this_property": ["Our DFT code, r²SCAN single point with density of states (9 atoms, 12×12×12 k-mesh, 22×22×22 k-mesh for the density of states): 5.1 min on 16 vCPUs (AMD EPYC)."]}}